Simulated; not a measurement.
{"formula": "Rb6SbO5Cl", "space_group": "F-43m", "property": "spin–orbit splittings at the band edges", "method": {"name": "r²SCAN with spin–orbit coupling", "program": "dft", "known_error": "In our tests on 11 semiconductors with no atom heavier than tellurium, r²SCAN's split-off energies were typically 5% under the measured ones (in Carrier and Wei, arXiv:cond-mat/0403409), while its gaps are usually too narrow, and its spin splittings have had only one test against measurement (Sakano et al., arXiv:1205.3005)."}, "notes": ["The bands, and so the gap, were made self-consistent with spin–orbit coupling, with no atom moved.", "The remaining notes are on the crystal's structure and ground state.", "The gap in r²SCAN+rVV10 is typically 20 to 30% too narrow, by our tests."], "values": {"r²SCAN_gap_without_the_coupling_eV": 1.52, "r²SCAN_gap_with_the_coupling_eV": 1.52, "valence_top_at": "L", "conduction_bottom_at": "Γ", "valence_spin_splitting_meV": 0, "valence_spin_splitting_coefficient_α_eV_Å": "under 0.05", "conduction_spin_splitting_meV": 0, "conduction_spin_splitting_coefficient_α_eV_Å": "under 0.05"}, "structure": {"cell": {"a": 11.309}, "sites": [["Rb", "24f", 0.238, 0, 0], ["Sb", "4c", 0.25, 0.25, 0.25], ["O", "4a", 0, 0, 0], ["O", "16e", 0.3461, 0.3461, 0.3461], ["Cl", "4d", 0.75, 0.75, 0.75]], "relaxed_in": "r²SCAN+rVV10", "starting_structure": "a calculated one, made by putting other elements into a structure from the Materials Project or the Crystallography Open Database and relaxing it with the learned potential PET-OMat"}, "ground_state": {"method": "r²SCAN+rVV10", "program": "dft", "energy_above_hull_meV_per_atom": 84, "magnetic_order": "none"}, "notes_on_the_results": {"notes": ["Without the coupling, the valence edge at L has three levels within 116 meV. With it, the second pair of levels there lies 3.0 meV lower than the first, and the third 118 meV lower. The closest fit to one threefold level has a split-off energy of 4.6 meV. That doesn't count as a value, since unrelated levels can fit so small an energy by chance.", "Without the coupling, the conduction edge isn't a threefold level that lies clear of the other bands, so it gets no split-off energy.", "Spins at the valence edge: the band's two branches lie within 1 meV of each other. Near L they have no splitting that is linear in k, or one with a coefficient under 0.05 eV Å.", "Spins at the conduction edge: the band's two branches lie within 1 meV of each other. Near Γ they have no splitting that is linear in k, or one with a coefficient under 0.05 eV Å."]}, "run_times": {"this_property": ["r²SCAN single point, 2 runs (13 atoms): 13 s (3×3×3 k-mesh) and 19 s (5×5×5 k-mesh) on 4 vCPUs (Intel Xeon).", "r²SCAN single point with band energies, 2 runs (13 atoms, 3×3×3 k-mesh): 17 s (bands at 13 k-points) and 21 s (bands at 21 k-points) on 4 vCPUs (Intel Xeon).", "r²SCAN+SOC single point with band energies (13 atoms, 3×3×3 k-mesh, with a search for the band edges over many further k-points): 28 s on 16 vCPUs (Intel Xeon).", "Together these used 12 vCPU-minutes."]}}